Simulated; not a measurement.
{"reaction": "[Ce(H₂O)₈]³⁺ + NH₃ ⇌ [Ce(NH₃)(H₂O)₈]³⁺", "what": "Binding of NH₃, to give Ce(III) with 1 × ammonia, at a net charge of +3", "ligand": {"name": "ammonia", "as_a_neutral_molecule": "NH₃", "SMILES_without_its_movable_protons,_and_with_its_donors_numbered": "[NH3:1]"}, "about": "An equilibrium in water at 25 °C and infinite dilution, of the sort that decides what wet etches, cleans and polishes dissolve and keep in solution. A complex here has one central atom, and is given in its lowest form found, with whatever number of bound waters that has. Ions and ligands are crossed to fill series, so many of these species would really precipitate, polymerise or react further, or form too slowly to be seen, and none of that is considered.", "series": ["Binding of NH₃, to give M(III) with 1 × ammonia, at a net charge of +3", "Binding of L, with a charge of 0, to give Ce(III) with 1 × L, at a net charge of +3", "Binding of NH₃, to give Ce(III) with n × ammonia, at a net charge of +3"], "method": {"solvent": "There are two models of the water, both inside a continuum. The fuller one gives each solute 12 explicit outer waters, beyond any that are bound to its centre. The other has no outer waters. The continuum has no hydrogen bonds, and hydrates small or highly charged ions too weakly, so without outer waters a reaction that neutralises charge is often too favourable by many powers of ten.", "structures": "The learned potential OrbMol-v2, with a cheap continuum and corrections from DFT, searched the number of bound waters, the donors, the protons' places, the shape and the conformation. The lowest forms were then relaxed in B3LYP-D4 by PySCF, in C-PCM water with SMD's radii, with def2-SVP on H to F, def2-TZVP on heavier atoms (less the main groups' f functions), and diffuse functions on N, chalcogens and halogens. They were ranked by their free energy in ωB97M-V, the main method, less 8 kJ/mol for each bound water, which is our estimate of its gain from outer waters. The lowest was given outer waters, as were any close second and any likely form with one or two more bound waters, which may last only among outer ones. The lowest of those was then taken, by that method and the potential's vibrations, or by DFT's own where those were in doubt. It's used in every method. The model with no outer waters uses the form from which that cluster was begun, which needn't be its own lowest. Except under its clusters, a species is described below as it is with no outer waters.", "outer_waters": "The learned potential searched about 250 arrangements of the outer waters on that form, and B3LYP-D4 relaxed the whole of the likeliest cluster in which the solute keeps its protons and ligands. Its vibrations are from one-sided differences of DFT's forces, less the potential's estimate of their anharmonic error. A solute X has the chemical potential of X(H₂O)₁₂, less that of (H₂O)₁₂ at a twelfth of the liquid's concentration. One minimum so stands for the liquid's many arrangements. Bound waters may come off as it relaxes, which leaves more than 12 outer ones, and those further ones are subtracted at water's own chemical potential. The solute's conformation isn't searched again among the waters, so it may keep an inner hydrogen bond that they would really open. A free ligand, or an ion with only water's ligands, usually has the mean of two or three independent searches. Any CCSD(T) value with outer waters is ωB97M-V's, plus what CCSD(T) changes in the reaction without them, in which each proton is for this counted as H₃O⁺ less H₂O. There is none if a species has another form among the waters.", "free_energies": "All methods share the terms for nuclear motion: a rigid rotor with B3LYP-D4's unscaled harmonic vibrations, from differences of its forces, with Grimme's free-rotor entropy for modes under about 100 cm⁻¹. Small imaginary wavenumbers, which waters' nearly free turns often give, count as real. The terms include the spin's multiplicity and the symmetry number, which for a complex and its clusters is that of its donors on the nearest ideal polyhedron, halved if it's chiral and its ligand isn't. A linear complex has the whole molecule's, if that is larger. Other forms, conformers and orbital degeneracy aren't counted. Solutes are at 1 mol/L, and water is the pure liquid.", "stand_ins": "So it searched again, with a closed-shell element standing in for the centre, for the forms and outer waters of [Ce(H₂O)₈]³⁺, and for the forms and outer waters of [Ce(NH₃)(H₂O)₈]³⁺. DFT relaxed both results with the real element, and the second was taken if it was clearly lower or a new form.", "energies": "Final energies are single points by PySCF, in the def2-TZVPD basis with density fitting, in SMD's continuum of water at 25 °C, with SMD18's radii for Br and I and at least 2 Å for each metal. Elements past Kr have def2's scalar-relativistic core potentials, and there is no other relativity, no spin–orbit coupling and no counterpoise correction. The second continuum is C-PCM, with 1.2 times the van der Waals radii (1.32 Å for H, and at least 2.4 Å for metals) and no surface tensions. The values in a vacuum are on the same structures. There most ions with two or more negative charges don't bind their last electrons, which only the basis holds in. Ce has def2-TZVP, with no diffuse functions. Open shells are unrestricted. Several fillings of the centre's open shell were tried where its levels lie close. ", "water": "With outer waters, a water molecule's chemical potential is the step from (H₂O)₁₂ to (H₂O)₁₃, by the means of about 16 searches of each. Without them, it's that of one molecule in the continuum, at 55.34 mol/L.", "properties": "Charges, spins and Wiberg's bond orders are of ωB97M-V's orbitals in SMD, in intrinsic atomic orbitals that are built on the free atoms' Hartree–Fock orbitals. The frontier levels are that calculation's too, where the lowest empty one is often a diffuse state, and the dipole is about the centre of mass.", "tests": "Of 464 species that were searched again with twice the starts, 13 came out over 14 kJ/mol lower with outer waters, which is 2.5 powers of ten in a constant, and 13 as much higher. The largest fall was 25 kJ/mol. Of 925 searches of outer waters on ions that had several, 1 ended over 25 kJ/mol above their middle one, or the lower of two. Such a stray is left out, but wouldn't be noticed in a complex with a ligand, which nearly always has only one. In 189 reactions with no outer waters, ωB97M-V/def2-QZVPPD was 2.9 kJ/mol from the main method on average (4.2% of their free energies' mean size). In 189 reactions with no outer waters, ωB97M-V by Psi4 was 0.9 kJ/mol from the main method on average (1.3% of their free energies' mean size).", "runs": "The runs below include those on rival forms, whose warnings needn't apply to the forms that are used."}, "results": [{"model": "with 12 outer waters", "equation": "[Ce(H₂O)₈]³⁺ + NH₃ ⇌ [Ce(NH₃)(H₂O)₈]³⁺", "known_error": "Against 553 binding constants that were measured, or follow from measured constants, ωB97M-V's values with 12 outer waters were 2.5 powers of ten off on average (50% of their mean size), with a mean error of +1.8. The other methods' average misses were: PBE0-D3(BJ) 3.3, r²SCAN-D4 2.9, CCSD(T) 2.5 (on 131). Between like-charged cases that differ only in the ion or the ligand, the 2741 changes were off by 67% of their measured mean size, and 92% of the 1754 of a power of ten or more had the right sign. Within one oxidation state, the 2708 changes were off by 67% of their measured mean size, and 92% of the 1736 of a power of ten or more had the right sign. The check of ωB97M-V, whose marks were 2 powers of ten, 50% and 85%, was missed. For the 270 with a ligand that we class, like this one, as binding by one donor, the mean error was +0.3, with a standard deviation of 1.9. For the 12 with this ion, the mean error was +1.8, with a standard deviation of 2.0. For the 23 with this ligand, the mean error was +1.3, with a standard deviation of 1.1. Too few have this case's charges to give an error for those.", "scatter": "Independent searches of one solute's outer waters scatter by about 6 kJ/mol, which here is a standard deviation of about 1.4 in the value.", "log₁₀ K of binding": {"ωB97M-V": 4.3, "PBE0-D3(BJ)": 1.6, "r²SCAN-D4": 3.1}, "agreement": "The 3 methods agree in sign, and span 2.7, or 63% of ωB97M-V's value. They share the structures and the model of the water, whose errors aren't in that spread."}, {"model": "with no outer waters", "equation": "[Ce(H₂O)₈]³⁺ + NH₃ ⇌ [Ce(NH₃)(H₂O)₈]³⁺", "known_error": "Against 553 binding constants that were measured, or follow from measured constants, ωB97M-V's values with no outer waters were 9.3 powers of ten off on average (185% of their mean size), with a mean error of +9.3. The other methods' average misses were: PBE0-D3(BJ) 10.0, r²SCAN-D4 10.1, LC-ωPBE-D3(BJ) 10.4, CCSD(T) 9.1 (on 188). Between like-charged cases that differ only in the ion or the ligand, the 2741 changes were off by 121% of their measured mean size, and 93% of the 1754 of a power of ten or more had the right sign. Within one oxidation state, the 2708 changes were off by 120% of their measured mean size, and 93% of the 1736 of a power of ten or more had the right sign. The check of ωB97M-V, whose marks were 2 powers of ten, 50% and 85%, was missed. For the 270 with a ligand that we class, like this one, as binding by one donor, the mean error was +6.9, with a standard deviation of 5.1. For the 12 with this ion, the mean error was +8.8, with a standard deviation of 4.4. For the 23 with this ligand, the mean error was +3.0, with a standard deviation of 1.5. Too few have this case's charges to give an error for those.", "log₁₀ K of binding": {"ωB97M-V": 0.1, "PBE0-D3(BJ)": -0.2, "r²SCAN-D4": 0.7, "LC-ωPBE-D3(BJ)": -0.4}, "agreement": "The 4 methods differ in sign, and span 1.1. They share the structures and the model of the water, whose errors aren't in that spread.", "in_another_continuum": {"ωB97M-V in C-PCM": 3.1}}], "free_energy's_parts_kJ_per_mol": {"ωB97M-V energy in a vacuum": -120.7, "ωB97M-V SMD solvation": 74.0, "B3LYP-D4 nuclear motion, with spin and symmetry": 46.0, "total with no outer waters": -0.7, "ωB97M-V change to the model with outer waters": -23.9, "total with 12 outer waters": -24.6}, "species": [{"species": "[Ce(H₂O)₈]³⁺", "spin": "doublet", "spins_tried": ["doublet"], "ωB97M-V_⟨S²⟩": 0.75, "coordination_number": 8, "shape": "square antiprismatic", "bonds_to_the_centre": [{"donor": "H₂O", "B3LYP-D4_lengths_Å": [2.553, 2.557, 2.558, 2.562, 2.57, 2.571, 2.587, 2.587], "ωB97M-V_bond_orders": [0.32, 0.32, 0.32, 0.32, 0.31, 0.31, 0.3, 0.3]}], "ωB97M-V_charges_e": {"Ce": 1.59, "H₂O, on average": 0.18}, "ωB97M-V_spin_on_the_centre": 1.0, "most_positive_proton": {"on": "O", "ωB97M-V_charge_e": 0.432, "B3LYP-D4_bond_length_Å": 0.971}, "ωB97M-V_levels_eV": {"highest filled": -9.406, "lowest empty": 0.148}, "ωB97M-V_dipole_D": 0.64, "ωB97M-V_SMD_solvation_energy_kJ_per_mol": -1853.2, "B3LYP-D4_zero_point_energy_kJ_per_mol": 493.0, "symmetry_number": 8, "searched": {"relaxations by the learned potential": 528, "constitutions ranked by DFT": 22, "forms that DFT began to relax": 13}, "other_forms": [{"form": "[Ce(H₂O)₉]³⁺", "spin": "doublet", "shape": "tricapped trigonal prismatic", "donors": {"H₂O": 9}, "free_energy_above_it_with_no_outer_waters_kJ_per_mol": {"ωB97M-V": -2.5, "PBE0-D3(BJ)": 3.0, "r²SCAN-D4": -5.6, "LC-ωPBE-D3(BJ)": 4.5}}, {"form": "[Ce(H₂O)₇]³⁺", "spin": "doublet", "shape": "capped octahedral", "donors": {"H₂O": 7}, "free_energy_above_it_with_no_outer_waters_kJ_per_mol": {"ωB97M-V": 10.2, "PBE0-D3(BJ)": 6.1, "r²SCAN-D4": 14.4, "LC-ωPBE-D3(BJ)": 4.2}}], "forms_compared_with_outer_waters": {"about": "Each is from its own search, and as DFT left it. ", "forms": [{"form": "[Ce(H₂O)₈]³⁺", "spin": "doublet", "shape": "square antiprismatic", "donors": {"H₂O": 8}}, {"form": "[Ce(H₂O)₉]³⁺", "spin": "doublet", "shape": "capped square antiprismatic", "donors": {"H₂O": 9}}]}, "its_clusters_with_outer_waters": [{"hydrogen_bonds_given_to_the_outer_waters": 15, "hydrogen_bonds_taken_from_them": 6, "ωB97M-V_charge_on_them_e": 0.63, "B3LYP-D4_bonds_to_the_centre_Å": {"H₂O": [2.527, 2.54, 2.597, 2.598, 2.6, 2.601, 2.615, 2.618]}, "ωB97M-V_chemical_potential_less_that_with_no_outer_waters_kJ_per_mol": -4.1}, {"hydrogen_bonds_given_to_the_outer_waters": 15, "hydrogen_bonds_taken_from_them": 2, "ωB97M-V_charge_on_them_e": 0.85, "B3LYP-D4_bonds_to_the_centre_Å": {"H₂O": [2.527, 2.531, 2.538, 2.554, 2.568, 2.568, 2.625, 2.665]}, "ωB97M-V_chemical_potential_less_that_with_no_outer_waters_kJ_per_mol": -20.2}]}, {"species": "NH₃", "spin": "singlet", "most_positive_proton": {"on": "N", "ωB97M-V_charge_e": 0.304, "B3LYP-D4_bond_length_Å": 1.023}, "ωB97M-V_most_negative_donor's_charge_e": -0.91, "ωB97M-V_levels_eV": {"highest filled": -10.225, "lowest empty": 1.528}, "ωB97M-V_dipole_D": 2.06, "ωB97M-V_SMD_solvation_energy_kJ_per_mol": -13.8, "B3LYP-D4_zero_point_energy_kJ_per_mol": 88.7, "symmetry_number": 3, "searched": {"relaxations by the learned potential": 88, "constitutions ranked by DFT": 1, "forms that DFT began to relax": 1}, "its_clusters_with_outer_waters": [{"hydrogen_bonds_given_to_the_outer_waters": 0, "hydrogen_bonds_taken_from_them": 1, "ωB97M-V_charge_on_them_e": -0.11, "ωB97M-V_chemical_potential_less_that_with_no_outer_waters_kJ_per_mol": 13.4}, {"hydrogen_bonds_given_to_the_outer_waters": 0, "hydrogen_bonds_taken_from_them": 1, "ωB97M-V_charge_on_them_e": -0.12, "ωB97M-V_chemical_potential_less_that_with_no_outer_waters_kJ_per_mol": 7.4}, {"hydrogen_bonds_given_to_the_outer_waters": 1, "hydrogen_bonds_taken_from_them": 1, "ωB97M-V_charge_on_them_e": -0.1, "ωB97M-V_chemical_potential_less_that_with_no_outer_waters_kJ_per_mol": 12.0}]}, {"species": "[Ce(NH₃)(H₂O)₈]³⁺", "spin": "doublet", "spins_tried": ["doublet"], "ωB97M-V_⟨S²⟩": 0.75, "coordination_number": 9, "shape": "tricapped trigonal prismatic", "bonds_to_the_centre": [{"donor": "NH₃", "B3LYP-D4_lengths_Å": [2.654], "ωB97M-V_bond_orders": [0.35]}, {"donor": "H₂O", "B3LYP-D4_lengths_Å": [2.579, 2.598, 2.603, 2.609, 2.61, 2.618, 2.618, 2.637], "ωB97M-V_bond_orders": [0.31, 0.29, 0.29, 0.29, 0.29, 0.28, 0.28, 0.28]}], "ωB97M-V_charges_e": {"Ce": 1.49, "NH₃": 0.21, "H₂O, on average": 0.16}, "ωB97M-V_spin_on_the_centre": 1.01, "most_positive_proton": {"on": "O", "ωB97M-V_charge_e": 0.429, "B3LYP-D4_bond_length_Å": 0.971}, "ωB97M-V_levels_eV": {"highest filled": -9.198, "lowest empty": 0.155}, "ωB97M-V_dipole_D": 7.59, "ωB97M-V_SMD_solvation_energy_kJ_per_mol": -1793.0, "B3LYP-D4_zero_point_energy_kJ_per_mol": 596.5, "symmetry_number": 2, "searched": {"relaxations by the learned potential": 528, "constitutions ranked by DFT": 22, "forms that DFT began to relax": 12}, "other_forms": [{"form": "[Ce(NH₃)(H₂O)₇]³⁺", "spin": "doublet", "shape": "square antiprismatic", "donors": {"NH₃": 1, "H₂O": 7}, "free_energy_above_it_with_no_outer_waters_kJ_per_mol": {"ωB97M-V": -3.3, "PBE0-D3(BJ)": -8.8, "r²SCAN-D4": -3.0, "LC-ωPBE-D3(BJ)": -9.8}}, {"form": "[Ce(NH₃)(H₂O)₆]³⁺", "spin": "doublet", "shape": "capped octahedral", "donors": {"NH₃": 1, "H₂O": 6}, "free_energy_above_it_with_no_outer_waters_kJ_per_mol": {"ωB97M-V": 8.4, "PBE0-D3(BJ)": -1.7, "r²SCAN-D4": 13.1, "LC-ωPBE-D3(BJ)": -4.2}}], "B3LYP-D4_harmonic_wavenumbers_cm⁻¹": "52i 18 44 50 67 76 81 85 89 98 104 109 113 117 122 126 135 142 148 153 160 166 184 191 208 210 210 216 228 238 246 248 260 263 275 285 298 300 311 312 334 380 403 411 416 419 425 459 464 495 502 1154 1559 1561 1563 1570 1571 1572 1577 1587 1590 1603 3454 3571 3572 3756 3756 3757 3759 3760 3760 3761 3762 3835 3835 3836 3836 3839 3840 3840 3841", "B3LYP-D4_atoms_Å": "Ce 0.000 0.000 0.000; N 1.067 -1.748 1.688; H 1.632 -2.449 1.204; H 0.340 -2.260 2.193; H 1.671 -1.323 2.396; O 1.412 1.781 -1.283; O 1.488 1.259 1.689; O -0.441 -0.207 -2.573; O 2.069 -1.160 -1.071; O -0.798 -2.425 -0.484; O -2.592 -0.074 -0.480; O -1.370 -0.101 2.218; O -1.053 2.379 0.290; H 0.923 2.547 -1.622; H 1.937 1.459 -2.032; H 1.248 1.192 2.627; H 1.595 2.208 1.516; H -1.226 -0.700 -2.858; H -0.477 0.636 -3.052; H 2.244 -0.906 -1.992; H 2.919 -1.057 -0.613; H -1.565 -2.469 -1.076; H -0.138 -3.020 -0.874; H -3.164 0.353 0.178; H -2.821 0.346 -1.324; H -0.873 -0.034 3.049; H -2.050 0.588 2.277; H -1.696 2.638 -0.389; H -0.429 3.120 0.346", "forms_compared_with_outer_waters": {"about": "Each is from its own search, and as DFT left it. Their free energies are by ωB97M-V and the learned potential's vibrations, and are unsure by about 10 kJ/mol. ", "forms": [{"form": "[Ce(NH₃)(H₂O)₈]³⁺", "spin": "doublet", "shape": "capped square antiprismatic", "donors": {"NH₃": 1, "H₂O": 8}, "free_energy_kJ_per_mol": 0}, {"form": "[Ce(NH₃)(H₂O)₇]³⁺", "spin": "doublet", "shape": "square antiprismatic", "donors": {"NH₃": 1, "H₂O": 7}, "free_energy_kJ_per_mol": 7}]}, "its_clusters_with_outer_waters": [{"hydrogen_bonds_given_to_the_outer_waters": 16, "hydrogen_bonds_taken_from_them": 4, "ωB97M-V_charge_on_them_e": 0.75, "B3LYP-D4_bonds_to_the_centre_Å": {"NH₃": [2.685], "H₂O": [2.582, 2.588, 2.603, 2.622, 2.633, 2.637, 2.647, 2.657]}, "ωB97M-V_chemical_potential_less_that_with_no_outer_waters_kJ_per_mol": -25.1}], "the_first_cluster's_B3LYP-D4_atoms_Å": "Ce 0.000 0.000 0.000; N 0.807 -1.834 1.788; H 1.769 -2.149 1.651; H 0.217 -2.667 1.746; H 0.749 -1.486 2.746; O 1.563 1.836 -1.029; O 1.524 1.010 1.927; O -0.045 -0.121 -2.644; O 2.297 -1.107 -0.674; O -0.798 -2.364 -0.663; O -2.433 0.219 -0.854; O -1.662 -0.378 1.966; O -0.863 2.382 0.716; H 1.097 2.626 -1.387; H 2.067 1.471 -1.780; H 1.027 0.910 2.774; H 1.618 1.980 1.798; H -0.687 -0.791 -2.964; H -0.248 0.706 -3.144; H 2.624 -0.741 -1.527; H 2.971 -0.873 0.014; H -1.255 -2.369 -1.532; H -0.029 -2.974 -0.767; H -3.044 0.563 -0.168; H -2.627 0.747 -1.662; H -1.223 -0.097 2.799; H -2.473 0.169 1.895; H -1.450 2.847 0.073; H -0.091 2.974 0.849; O -3.016 1.869 -2.983; H -2.225 1.972 -3.564; H -3.787 1.796 -3.564; O -1.887 -2.106 -3.225; H -1.736 -2.793 -3.893; H -2.819 -1.854 -3.319; O 2.639 0.124 -3.078; H 3.124 -0.118 -3.880; H 1.696 -0.115 -3.225; O 0.189 3.966 -2.145; H 0.555 4.855 -2.265; H -0.710 4.081 -1.752; O -2.341 3.741 -1.126; H -2.761 3.152 -1.798; H -2.994 4.419 -0.897; O 1.575 -3.741 -0.823; H 1.983 -2.841 -0.817; H 1.803 -4.120 -1.685; O -0.546 2.173 -4.047; H -0.210 2.289 -4.948; H -0.188 2.919 -3.506; O -1.705 2.916 3.316; H -2.645 2.714 3.440; H -1.526 2.721 2.366; O 1.433 3.748 1.433; H 1.398 4.382 2.165; H 2.054 4.124 0.790; O -3.916 1.124 1.314; H -4.824 0.828 1.488; H -3.929 2.087 1.432; O -0.207 0.769 4.032; H -0.744 1.600 3.966; H -0.082 0.588 4.975; O 3.831 -0.378 1.449; H 4.565 0.231 1.277; H 3.079 0.193 1.740"}], "run_times": ["a search by a learned potential (OrbMol-v2, with a cheap continuum), with single points by B3LYP-D4 in C-PCM water in PySCF, 4 runs (3 to 32 atoms): 18 to 670 s each on 8 vCPUs (AMD EPYC, Intel Xeon).", "relaxation of the likeliest forms by B3LYP-D4 in C-PCM water, in PySCF, 5 runs (28 to 32 atoms): 551 to 2,567 s each on 16 vCPUs (AMD EPYC, Intel Xeon).", "a search by a learned potential (OrbMol-v2, with a cheap continuum), with single points and forces by B3LYP-D4 in C-PCM water in PySCF, 2 runs (31 to 32 atoms): 680 to 849 s each on 8 vCPUs (AMD EPYC).", "a search by a learned potential (OrbMol-v2, with a cheap continuum and a closed-shell stand-in for the centre), with single points by B3LYP-D4 in C-PCM water in PySCF, 2 runs (28 to 29 atoms): 443 to 506 s each on 8 vCPUs (AMD EPYC, Intel Xeon).", "a search by a learned potential (OrbMol-v2, with a cheap continuum and a closed-shell stand-in for the centre), with single points and forces by B3LYP-D4 in C-PCM water in PySCF, 2 runs (28 to 29 atoms): 740 to 762 s each on 8 vCPUs (AMD EPYC).", "relaxation of the likeliest forms by B3LYP-D4 in C-PCM water, in PySCF (19 atoms): 372 s on 8 vCPUs (AMD EPYC).", "relaxation of the likeliest forms by B3LYP-D4 in C-PCM water, in PySCF, 2 runs (3 to 4 atoms): 17 to 23 s each on 4 vCPUs (AMD EPYC).", "vibrations by B3LYP-D4 in C-PCM water, in PySCF, 2 runs (3 to 4 atoms): 5 to 7 s each on 4 vCPUs (AMD EPYC).", "def2-TZVPD single points in PySCF, in four functionals in SMD water, and in ωB97M-V also in C-PCM and a vacuum, 7 runs (3 to 26 atoms): 11 to 1,298 s each on 4 vCPUs (AMD EPYC, Intel Xeon).", "def2-TZVPD single points in PySCF, in four functionals in SMD water, and in ωB97M-V also in C-PCM and a vacuum, 5 runs (28 to 32 atoms): 719 to 1,354 s each on 8 vCPUs (AMD EPYC, Intel Xeon).", "vibrations by B3LYP-D4 in C-PCM water, in PySCF, 3 runs (28 to 29 atoms): 949 to 1,226 s each on 32 vCPUs (AMD EPYC, Intel Xeon).", "vibrations by B3LYP-D4 in C-PCM water, in PySCF, 4 runs (22 to 26 atoms): 736 to 1,468 s each on 16 vCPUs (AMD EPYC).", "a search of outer waters by a learned potential (OrbMol-v2, with a cheap continuum), 9 runs (40 to 65 atoms): 514 to 1,706 s each on 32 vCPUs (AMD EPYC, Intel Xeon).", "relaxation with outer waters by B3LYP-D4 in C-PCM water, in PySCF, 12 runs (61 to 65 atoms): 1,302 to 2,666 s each on 32 vCPUs (AMD EPYC, Intel Xeon).", "a search of outer waters by a learned potential (OrbMol-v2, with a cheap continuum), with a closed-shell stand-in for the centre, 6 runs (61 to 65 atoms): 1,413 to 2,475 s each on 32 vCPUs (AMD EPYC, Intel Xeon).", "def2-TZVPD single points in PySCF, in three functionals in SMD water, 6 runs (61 to 65 atoms): 1,321 to 1,954 s each on 32 vCPUs (AMD EPYC, Intel Xeon).", "vibrations with outer waters by B3LYP-D4 in C-PCM water, in PySCF, 19 runs (40 to 65 atoms): 763 to 3,749 s each on 32 vCPUs (AMD EPYC, Intel Xeon).", "relaxation with outer waters by B3LYP-D4 in C-PCM water, in PySCF, 3 runs (40 atoms): 252 to 392 s each on 16 vCPUs (AMD EPYC).", "def2-TZVPD single points in PySCF, in three functionals in SMD water, 3 runs (40 atoms): 663 to 699 s each on 8 vCPUs (AMD EPYC)."]}